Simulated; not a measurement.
{"formula": "TiPd4Al3", "space_group": "R-3m", "property": "orbital make-up of the electronic states", "method": {"name": "r²SCAN, with Löwdin's projections of the states", "program": "our DFT code", "known_error": "In our tests on 61 crystals, our DFT code and VASP agreed within 0.05 eV on a centre and 1 point on a share nine times in ten, but another choice of orbitals often changes a share by 10 to 60% of itself, and typically moves a centre by 0.1 eV, or by 0.3 for an early metal's d and 0.7 for a metal's p."}, "notes": ["Our DFT code projects the states on free atoms' orbitals, made orthogonal by Löwdin's method, and our own script averages over energy, so counts and shares are approximate.", "A shell's centre is the mean energy of the middle 80% of its filled states, over all its element's atoms, and its marks are the means around their 10% and 90% points. Its count includes its share of the bonds, so a formally empty shell has one too.", "Energies are from the Fermi level, and states are counted down to −12 eV, or −17 for Ti 3d and Al 3p. A shell may have gaps between its marks, so its centre is a mean and needn't be a level. Weight in a distant band can pull a mark far out, and the centre too.", "Densities of states are of both spins, and are converged to about 5%, except beside narrow peaks and in dips. Those at the Fermi level are averaged over about 0.1 eV, so beside a steep edge they take in its tail.", "The rest of the states lies in shells that aren't named, such as most elements' outer s, or in no orbital, as between the atoms. Most metals' empty p shells aren't projected on, so their neighbours' counts and shares take in part of that weight."], "structure": {"cell": {"a": 4.361, "c": 21.278}, "sites": [["Ti", "3a", 0, 0, 0], ["Pd", "6c", 0, 0, 0.1259], ["Pd", "6c", 0, 0, 0.3741], ["Al", "3b", 0, 0, 0.5], ["Al", "6c", 0, 0, 0.2494]], "relaxed_in": "r²SCAN", "starting_structure": "a calculated one from the Alexandria database"}, "values": {"filled_shells": {"Ti 3d": {"electrons_per_atom": 2.8, "centre_eV": -2.53, "lower_mark_eV": -5.6, "upper_mark_eV": -0.2}, "Pd 4d": {"electrons_per_atom": 9.3, "centre_eV": -4.14, "lower_mark_eV": -5.8, "upper_mark_eV": -2.4}, "Al 3p": {"electrons_per_atom": 2.3, "centre_eV": -4.02, "lower_mark_eV": -7.4, "upper_mark_eV": -0.7}}, "states_at_the_fermi_level_per_eV_per_atom": 0.5, "mean_states_per_eV_per_atom_in_ranges_from_the_fermi_level": {"−1.5 to 0 eV": 0.46, "−0.3 to 0 eV": 0.42, "0 to 0.3 eV": 0.5, "0 to 1.5 eV": 0.65}, "shares_at_the_fermi_level_percent": {"Ti 3d": 39, "Pd 4d": 24, "Al 3p": 22, "the rest": 15}, "states_at_the_fermi_level_per_eV_per_atom_of_its_element": {"Ti 3d": 1.57, "Pd 4d": 0.24, "Al 3p": 0.3}}, "ground_state": {"method": "r²SCAN", "program": "our DFT code", "energy_above_hull_meV_per_atom": 35, "magnetic_order": "none"}, "notes_on_the_results": {"notes": ["Within 1.5 eV of the Fermi level the density of states, per eV and atom and averaged over about 0.1 eV, is highest (1.09) at +0.95 eV. It stays above half of that from +0.73 to +1.48 eV. Within 1.5 eV of the Fermi level it is lowest (0.16) at the lower end of that range."]}, "run_times": {"this_property": ["Our DFT code, r²SCAN single point with density of states (8 atoms, 10×10×10 k-mesh, 18×18×18 k-mesh for the density of states): 24 s on 16 vCPUs (AMD EPYC)."]}}